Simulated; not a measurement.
{"formula": "Ba3Pd4Zn2", "space_group": "C2/m", "property": "relaxed structure and formation energy", "method": {"name": "r²SCAN", "program": "dft", "known_error": "On alloys and other crystals with few anions or none in our tests, it missed measured formation enthalpies by 0.05 eV per atom and volumes by 1.5% on average. Its competing phases and elements may have used any of our builds. Put on one zero, their energies agreed within 0.13 meV per atom in nine of ten, but about one magnetic run in fifty ended in another state."}, "notes": ["A learned potential took the relaxation's first steps, and DFT finished it. No distortion of lower symmetry was looked for, except any that an order of spins or orbitals brings, so the crystal may be unstable against one.", "The hull is built from a list of measured and predicted phases of these elements, in the same method. Most of those were relaxed by a learned potential and then loosely by DFT, which in a few left the potential's cell as it was.", "In our tests the cohesive energies of 22 transition metals missed by 0.4 eV per atom on average, and a compound carries its elements' errors in proportion.", "The states at the Fermi level are averaged over about 0.1 eV.", "A label such as Ba1 counts that element's sites, in the structure's order.", "The formation energy is relative to bcc Ba, fcc Pd (ferromagnetic in r²SCAN, unlike the real metal; the moments lower that metal by about 10 meV per Pd atom) and hcp Zn.", "Our list of phases has no other structure of this formula, so none was compared."], "structure": {"cell": {"a": 11.38, "b": 4.474, "c": 9.069, "beta": 101.02}, "sites": [["Ba", "2a", 0, 0, 0], ["Ba", "4i", 0.3797, 0, 0.616], ["Pd", "4i", 0.0932, 0, 0.6468], ["Pd", "4i", 0.2624, 0, 0.912], ["Zn", "4i", 0.3191, 0, 0.2069]], "relaxed_in": "r²SCAN", "before_relaxation": {"source": "a guess, made by putting other elements into another crystal's structure, and relaxing or resizing it with learned potentials", "space_group": "C2/m", "cell": {"a": 11.28, "b": 4.47, "c": 9.009, "beta": 100.55}, "sites": [["Ba", "2a", 0, 0, 0], ["Ba", "4i", 0.379, 0, 0.6167], ["Pd", "4i", 0.0898, 0, 0.6426], ["Pd", "4i", 0.2608, 0, 0.91], ["Zn", "4i", 0.3195, 0, 0.2076]]}}, "values": {"formation_energy_eV_per_atom": -0.57, "energy_above_hull_meV_per_atom": 27, "cohesive_energy_eV_per_atom": 3.4, "band_gap_eV": 0.0, "states_at_fermi_level_per_eV_per_atom": 0.51, "unenhanced_sommerfeld_coefficient_mJ_per_K2_per_mol_of_atoms": 1.21, "density_g_per_cm3": 7.1, "volume_Å3_per_atom": 25.18, "magnetic_order": "none", "dimensions_of_bonding": 3, "is_polar": false, "nearest_neighbours_Å": {"Pd–Zn": 2.58, "Ba–Pd": 3.22}, "neighbours": {"Ba1": "8 Pd (2 at 3.23, 4 at 3.48 and 2 at 3.56 Å), 6 Zn (2 at 3.75 and 4 at 3.77 Å) and 4 Ba at 4.15 Å", "Ba2": "6 Pd (1 at 3.22, 2 at 3.27 and 3 at 3.33 Å), 4 Zn (1 at 3.50, 1 at 3.64 and 2 at 3.75 Å) and 5 Ba (1 at 3.76, 2 at 3.97 and 2 at 4.15 Å)", "Pd1": "2 Zn at 2.69 Å, 2 Pd at 2.78 and 3.07 Å and 6 Ba (2 at 3.27, 3 at 3.33 and 1 at 3.56 Å)", "Pd2": "3 Zn (2 at 2.58 and 1 at 2.63 Å), 3 Pd (1 at 2.78 and 2 at 2.79 Å) and 4 Ba (1 at 3.22, 1 at 3.23 and 2 at 3.48 Å)", "Zn": "5 Pd (2 at 2.58, 1 at 2.63 and 2 at 2.69 Å) and 7 Ba at 3.50 to 3.77 Å [icosahedron]"}, "lowest_mixture_of_other_formulas": [{"formula": "BaPd", "space_group": "P6_3/mmc", "share_of_atoms": 0.333, "formation_energy_eV_per_atom": -0.589, "structure_is_from": "the Materials Project"}, {"formula": "BaPd3Zn2", "space_group": "P6/mmm", "share_of_atoms": 0.333, "formation_energy_eV_per_atom": -0.656, "structure_is_from": "Alexandria"}, {"formula": "BaPdZn", "space_group": "P6_3/mmc", "share_of_atoms": 0.333, "formation_energy_eV_per_atom": -0.546, "structure_is_from": "OQMD"}], "energy_above_that_mixture_meV_per_atom": 27}, "notes_on_the_results": {"notes": ["The relaxed crystal is itself among the listed phases, one built by analogy with a form of Ba₃Pd₄In₂.", "No lower state came from starting with parallel spins."]}, "run_times": {"relaxation_and_ground_state": ["The learned potential PET-MAD, first guess at the structure, which DFT may not use (9 atoms): 12 s on 4 vCPUs (AMD EPYC).", "r²SCAN single point, 2 runs (9 atoms): 13 s (162 k-points, light settings) and 16 s (50 k-points, spin-polarised) on 4 vCPUs (AMD EPYC).", "r²SCAN single point, 3 runs (9 atoms): from 6 s (162 k-points, spin-polarised, light settings) to 12 s (450 k-points) on 16 vCPUs (AMD EPYC), summing to 27 s.", "r²SCAN relaxation, 2 runs (9 atoms): 16 s (200 k-points, 5 steps) and 24 s (450 k-points, 4 steps) on 16 vCPUs (AMD EPYC).", "r²SCAN single point with band energies (9 atoms, 200 k-points, bands at 264 k-points): 16 s on 16 vCPUs (AMD EPYC).", "Together these used 25 vCPU-minutes."]}}